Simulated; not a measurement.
{"material": "amorphous SiO₂/largely crystalline HfO₂ with an oxide layer of 50% Ba and 50% Tl, at 10.9×10¹⁴ cations/cm²", "family": "thinner and thicker dipole layers between amorphous silica and largely crystalline hafnia", "design": {"dopant": "Tl", "codopant": "Ba", "share": 50, "cations": 12}, "added_cations_1e14_per_cm2": {"Ba": 5.44, "Tl": 5.44}, "method": "Learned potentials made this structure. NEP89 quenched the two films, and PET-MAD relaxed them, and then, with every mass set to 25 u, melted the middle of the stack at 5000 K, held it at 3200 K for 4.5 ps, cooled it to 1400 K in 9 ps and then to 100 K, and relaxed it. r²SCAN at 500 eV (PAW, Γ point, dipole correction) then relaxed it for up to 12 steps, towards 0.12 eV/Å. Atoms tagged 0 stayed where the potentials put them, and those tagged 2 moved as one body. The undoped stacks' and crystalline oxides' values were calculated beforehand in the DFT code, with the same PAW files. A threshold shift is the vacuum step of a blank, which is the same stack with a layer of HfO₂, less this stack's. The blank's layer has as many cations as this one. What HSE06 adds to the blank is taken from a blank with eight. No cell was tested for whether bonds still join the silica to the hafnia.", "check_against_measurements": "At this dose the method failed its check. With La, Al and Y, mean shifts from the blank were 0.37 V off, where predicting no shift gives 0.29, though the three came out in the measured order. From the stack with no layer, which wasn't the check's zero, they were 0.20 V off. The measured values were interpolated or scaled from other doses, and the other elements and quantities are unchecked at this one. No measured shift was compared for Ba. No measured shift was compared for Tl.", "limits": "There is no silicon channel, gate metal or fixed charge, and the layer was put at the interface by hand. The potentials have no explicit long-range electrostatics. PET-MAD's energies favour large dipoles more than r²SCAN's do, so it probably exaggerates differences between layers. The slab's free faces can set its gap. The melt's height is fixed by an assumed volume for each oxide, which the added thickness mostly repeats.", "note": "This is one small glass. Its step scatters from glass to glass by 0.6 to 1.2 V, depending on the layer, so only the mean of many is a prediction. A state's shares are as the DFT code divides it among the atoms, and another division would give other shares.", "zero_of_the_shifts": "The blank only adds HfO₂ to HfO₂, which should shift nothing, yet its vacuum step lies 0.41 ± 0.05 V from that of the stack with no layer, for an unknown cause. So the zero of these shifts is unsure by about that much, and those from the blank were mostly more negative than the measured ones.", "threshold_shift_of_all_cells_V": {"mean": -1.543, "standard_error": 0.081, "cells": 124, "mean_from_the_stack_with_no_layer": -1.138}, "r2SCAN": {"vacuum_step_hafnia_less_silica_eV": -1.61, "slab_gap_eV": 3.066, "highest_filled_state_shares": {"O": 0.59, "Si": 0.03, "Hf": 0.0, "Ba": 0.01, "Tl": 0.37}, "lowest_empty_state_shares": {"O": 0.35, "Si": 0.01, "Hf": 0.04, "Ba": 0.13, "Tl": 0.47}, "threshold_shift_V": -0.194, "largest_force_left_eV_per_angstrom": 0.093, "dopants": {"Ba": {"effective_coordination_number": 4.65, "oxygen_bond_angstrom": 2.641, "share_of_its_oxygens_on_Si": 0.62, "share_of_its_oxygens_on_Hf": 0.5}, "Tl": {"effective_coordination_number": 3.68, "oxygen_bond_angstrom": 2.632, "share_of_its_oxygens_on_Si": 0.8, "share_of_its_oxygens_on_Hf": 0.2}}, "Si_O_Si_bridges": 40, "oxygens_on_one_Si": 16, "O_O_bonds": 0}, "structure_from_the_learned_potentials": {"cell_angstrom": [10.5, 10.5, 31.0], "elements": "O O Si O O O O Si O O O Si O O O Si O Si Si O O O O O O O Si O Si Si O O O Si O O Si O Si O Si O O O O Si O O Si O Si O O O O Si O O Si O O Si Si O O Si Si O Si Si O O O O Hf O O O O O O O O O Hf Hf O Hf Hf O O Hf O Hf O O O Hf O Hf Hf O O O O O O Hf Hf O O O Hf Hf O O Hf O Hf O O Hf O O O Hf O O O O Hf Hf O Hf O O O Hf O O O O Hf Hf O Ba Tl O O Tl Tl Tl Ba O O O Tl Tl O Ba Ba Ba Ba O O", "tags": "100010011000011001001011001001101010111110011001111100111000010011110011221211122212221211122112112121212221221112121211222212211112221121112121111111111111111111111", "positions_angstrom": [[6.43, 9.147, 9.959], [10.329, 9.98, 5.532], [3.38, 1.358, 6.235], [6.757, 5.049, 8.428], [0.715, 9.432, 10.002], [6.169, 8.656, 5.731], [4.841, 9.188, 7.914], [5.197, 8.816, 13.209], [2.938, 6.717, 11.65], [3.032, 5.545, 5.306], [8.821, 7.913, 5.607], [7.364, 7.682, 6.275], [7.902, 3.769, 6.46], [8.025, 7.056, 10.316], [6.258, 0.883, 15.232], [0.332, 0.782, 6.35], [10.494, 8.426, 7.64], [4.01, 2.098, 9.291], [10.331, 9.633, 8.729], [9.469, 2.91, 8.456], [9.078, 4.588, 10.499], [4.723, 3.605, 9.056], [3.903, 8.813, 10.296], [4.981, 0.805, 9.714], [10.488, 4.592, 6.751], [1.016, 7.548, 5.341], [10.171, 3.646, 9.768], [3.54, 8.05, 5.969], [9.413, 3.357, 6.895], [4.208, 7.298, 10.923], [0.833, 3.106, 18.588], [0.295, 0.471, 7.953], [0.276, 2.547, 10.788], [10.304, 8.426, 6.01], [6.54, 8.839, 14.232], [1.853, 0.997, 5.914], [1.723, 2.272, 11.621], [8.088, 5.85, 12.638], [6.741, 0.056, 13.969], [8.736, 5.949, 15.042], [8.077, 4.834, 13.982], [9.912, 2.078, 6.028], [6.963, 6.157, 5.971], [4.763, 6.275, 9.758], [0.861, 4.619, 9.225], [3.625, 4.202, 6.072], [1.872, 6.428, 7.472], [3.794, 8.826, 13.962], [7.704, 8.342, 9.368], [2.865, 2.18, 10.404], [5.6, 4.895, 9.544], [2.08, 3.53, 12.551], [3.558, 1.579, 7.842], [3.666, 2.724, 5.383], [3.307, 2.933, 18.157], [4.993, 9.688, 9.441], [5.364, 7.659, 12.076], [4.324, 0.111, 5.768], [2.386, 6.914, 5.988], [5.187, 4.408, 6.44], [7.48, 7.823, 7.874], [7.941, 5.593, 11.062], [4.714, 9.126, 6.312], [2.556, 3.998, 7.296], [6.636, 4.392, 14.464], [8.789, 6.222, 16.673], [1.86, 2.46, 17.439], [8.186, 0.328, 13.366], [6.7, 4.818, 6.817], [1.29, 4.928, 7.708], [6.502, 4.78, 10.898], [8.768, 9.567, 9.268], [6.435, 5.734, 25.629], [1.185, 8.488, 23.869], [3.054, 6.72, 18.704], [1.177, 5.76, 23.677], [3.54, 6.25, 16.904], [1.651, 5.523, 19.785], [9.914, 9.766, 22.069], [4.689, 8.49, 23.857], [4.688, 0.515, 23.672], [6.436, 0.484, 25.625], [1.739, 2.899, 15.897], [2.933, 5.735, 25.623], [9.938, 9.608, 24.166], [8.183, 1.771, 25.262], [2.82, 4.643, 22.0], [8.184, 7.02, 25.259], [0.906, 0.664, 21.504], [9.671, 4.519, 22.094], [1.971, 8.329, 18.072], [4.685, 1.773, 25.256], [4.684, 3.238, 23.866], [4.637, 1.339, 21.591], [8.967, 2.533, 16.79], [9.935, 8.173, 25.694], [1.611, 0.955, 12.547], [8.113, 0.11, 21.454], [6.433, 8.175, 25.681], [4.858, 5.341, 21.476], [4.685, 7.025, 25.25], [2.469, 1.973, 21.17], [6.433, 2.925, 25.69], [4.552, 0.163, 20.023], [1.181, 3.236, 23.866], [9.932, 5.731, 25.629], [8.191, 8.485, 23.869], [3.029, 10.022, 18.562], [9.93, 4.355, 24.159], [9.932, 2.923, 25.687], [6.303, 9.668, 22.036], [10.082, 7.087, 21.345], [8.301, 6.188, 21.604], [2.932, 4.356, 24.159], [4.252, 5.271, 19.56], [2.938, 8.174, 25.68], [4.66, 8.658, 21.219], [9.938, 0.482, 25.638], [2.757, 3.63, 19.992], [4.262, 8.242, 19.289], [2.932, 2.924, 25.686], [2.938, 9.607, 24.155], [8.19, 0.509, 23.681], [4.686, 5.76, 23.674], [6.095, 6.987, 21.345], [1.183, 1.771, 25.258], [2.939, 0.483, 25.623], [6.672, 4.508, 22.046], [3.198, 9.868, 22.08], [8.07, 9.968, 19.652], [8.193, 3.229, 21.16], [6.435, 4.356, 24.16], [8.181, 3.232, 23.866], [1.182, 7.022, 25.258], [9.608, 1.707, 21.327], [6.757, 1.724, 21.537], [8.182, 5.759, 23.677], [1.413, 6.24, 21.654], [1.334, 10.202, 19.909], [4.625, 3.207, 20.853], [1.18, 0.513, 23.677], [4.356, 10.138, 17.116], [6.442, 9.608, 24.155], [9.298, 3.843, 18.112], [5.531, 10.42, 12.789], [5.414, 4.44, 16.672], [2.018, 7.633, 15.612], [9.236, 3.747, 13.707], [8.04, 2.727, 19.28], [7.93, 1.203, 11.004], [9.059, 8.204, 14.162], [4.004, 4.919, 13.065], [10.019, 8.44, 18.963], [7.723, 5.187, 17.353], [8.645, 7.821, 16.802], [3.199, 7.15, 21.485], [5.671, 8.127, 16.708], [0.901, 4.872, 14.182], [10.167, 5.641, 17.331], [10.027, 1.662, 14.695], [6.903, 0.878, 17.883], [3.577, 0.88, 14.938], [1.564, 8.912, 12.082], [1.901, 0.822, 17.422], [8.378, 5.09, 20.043]]}, "structure_after_r2SCAN": {"cell_angstrom": [10.5, 10.5, 31.0], "elements": "O O Si O O O O Si O O O Si O O O Si O Si Si O O O O O O O Si O Si Si O O O Si O O Si O Si O Si O O O O Si O O Si O Si O O O O Si O O Si O O Si Si O O Si Si O Si Si O O O O Hf O O O O O O O O O Hf Hf O Hf Hf O O Hf O Hf O O O Hf O Hf Hf O O O O O O Hf Hf O O O Hf Hf O O Hf O Hf O O Hf O O O Hf O O O O Hf Hf O Hf O O O Hf O O O O Hf Hf O Ba Tl O O Tl Tl Tl Ba O O O Tl Tl O Ba Ba Ba Ba O O", "tags": "100010011000011001001011001001101010111110011001111100111000010011110011221211122212221211122112112121212221221112121211222212211112221121112121111111111111111111111", "positions_angstrom": [[6.44, 9.171, 9.947], [10.329, 9.98, 5.532], [3.38, 1.358, 6.235], [6.757, 5.049, 8.428], [0.725, 9.42, 9.992], [6.169, 8.656, 5.731], [4.841, 9.188, 7.914], [5.243, 8.794, 13.148], [2.961, 6.711, 11.635], [3.032, 5.545, 5.306], [8.821, 7.913, 5.607], [7.364, 7.682, 6.275], [7.902, 3.769, 6.46], [8.036, 7.07, 10.305], [6.277, 0.918, 15.114], [0.332, 0.782, 6.35], [10.494, 8.426, 7.64], [4.006, 2.103, 9.288], [10.331, 9.633, 8.729], [9.469, 2.91, 8.456], [9.071, 4.595, 10.473], [4.723, 3.605, 9.056], [3.911, 8.816, 10.295], [4.974, 0.81, 9.712], [10.488, 4.592, 6.751], [1.016, 7.548, 5.341], [10.17, 3.646, 9.762], [3.54, 8.05, 5.969], [9.413, 3.357, 6.895], [4.225, 7.293, 10.898], [0.905, 3.015, 18.481], [0.295, 0.471, 7.953], [0.266, 2.536, 10.773], [10.304, 8.426, 6.01], [6.6, 8.858, 14.147], [1.853, 0.997, 5.914], [1.714, 2.281, 11.602], [8.138, 5.87, 12.608], [6.756, 0.075, 13.858], [8.746, 5.962, 14.999], [8.12, 4.837, 13.936], [9.912, 2.078, 6.028], [6.963, 6.157, 5.971], [4.765, 6.283, 9.717], [0.862, 4.619, 9.224], [3.625, 4.202, 6.072], [1.872, 6.428, 7.472], [3.844, 8.777, 13.902], [7.708, 8.354, 9.359], [2.86, 2.202, 10.393], [5.599, 4.898, 9.539], [2.03, 3.544, 12.533], [3.558, 1.579, 7.842], [3.666, 2.724, 5.383], [3.384, 2.817, 18.056], [4.994, 9.694, 9.437], [5.412, 7.633, 12.02], [4.324, 0.111, 5.768], [2.386, 6.914, 5.988], [5.187, 4.408, 6.44], [7.48, 7.823, 7.874], [7.944, 5.604, 11.039], [4.714, 9.126, 6.312], [2.556, 3.998, 7.296], [6.671, 4.39, 14.381], [8.816, 6.16, 16.639], [1.928, 2.356, 17.35], [8.18, 0.361, 13.216], [6.7, 4.818, 6.817], [1.29, 4.928, 7.708], [6.5, 4.8, 10.894], [8.772, 9.577, 9.259], [6.539, 5.645, 25.52], [1.289, 8.399, 23.759], [3.137, 6.622, 18.592], [1.28, 5.671, 23.568], [3.61, 6.134, 16.799], [1.741, 5.43, 19.68], [10.014, 9.679, 21.957], [4.793, 8.401, 23.747], [4.791, 0.426, 23.562], [6.539, 0.395, 25.515], [1.803, 2.806, 15.81], [3.036, 5.646, 25.514], [10.041, 9.519, 24.057], [8.287, 1.682, 25.152], [2.919, 4.554, 21.891], [8.288, 6.93, 25.149], [1.005, 0.57, 21.391], [9.759, 4.416, 21.987], [2.07, 8.239, 17.972], [4.789, 1.683, 25.146], [4.787, 3.149, 23.757], [4.728, 1.235, 21.479], [9.063, 2.428, 16.657], [10.038, 8.083, 25.584], [1.631, 0.953, 12.517], [8.208, 0.015, 21.347], [6.536, 8.086, 25.571], [4.962, 5.225, 21.361], [4.788, 6.936, 25.141], [2.563, 1.887, 21.075], [6.536, 2.836, 25.581], [4.654, 0.069, 19.905], [1.284, 3.146, 23.756], [10.036, 5.642, 25.52], [8.295, 8.396, 23.759], [3.135, 9.929, 18.46], [10.034, 4.265, 24.049], [10.035, 2.834, 25.577], [6.408, 9.567, 21.929], [10.177, 6.985, 21.238], [8.41, 6.066, 21.486], [3.035, 4.267, 24.049], [4.335, 5.174, 19.457], [3.042, 8.085, 25.57], [4.761, 8.551, 21.105], [10.042, 0.393, 25.528], [2.853, 3.538, 19.884], [4.36, 8.136, 19.182], [3.036, 2.835, 25.576], [3.042, 9.518, 24.046], [8.294, 0.42, 23.571], [4.79, 5.67, 23.564], [6.175, 6.879, 21.218], [1.287, 1.682, 25.148], [3.043, 0.394, 25.513], [6.782, 4.412, 21.935], [3.309, 9.791, 21.969], [8.172, 9.88, 19.551], [8.285, 3.115, 21.03], [6.539, 4.267, 24.051], [8.285, 3.142, 23.757], [1.286, 6.932, 25.148], [9.707, 1.612, 21.206], [6.853, 1.626, 21.425], [8.286, 5.67, 23.568], [1.515, 6.148, 21.544], [1.434, 10.12, 19.801], [4.724, 3.104, 20.734], [1.284, 0.424, 23.568], [4.444, 10.052, 17.006], [6.545, 9.518, 24.046], [9.371, 3.733, 17.982], [5.525, 10.399, 12.708], [5.474, 4.293, 16.588], [2.094, 7.582, 15.524], [9.287, 3.759, 13.687], [8.123, 2.61, 19.151], [7.846, 1.254, 10.88], [9.061, 8.171, 14.1], [4.004, 4.879, 12.996], [10.123, 8.356, 18.876], [7.776, 5.07, 17.27], [8.643, 7.75, 16.82], [3.28, 7.076, 21.391], [5.745, 8.003, 16.614], [0.95, 4.816, 14.296], [10.214, 5.572, 17.244], [10.086, 1.61, 14.506], [6.971, 0.76, 17.76], [3.592, 0.81, 14.856], [1.578, 8.887, 12.061], [1.98, 0.721, 17.322], [8.495, 4.974, 19.925]]}, "run_times": ["melt and quench of 2 cells with the learned potential PET-MAD, 64 runs (165 atoms): 3,746 to 5,618 s each on 4 vCPUs (AMD EPYC).", "r²SCAN relaxation, 124 runs (165 atoms): 135 to 843 s each on 16 vCPUs (AMD EPYC, Intel Xeon).", "HSE06 single point, 4 runs (165 atoms): 507 to 550 s each on 16 vCPUs (AMD EPYC)."]}